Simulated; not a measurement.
{"formula": "CaGa2Ge", "space_group": "Pnma", "property": "relaxed structure and formation energy", "method": {"name": "r²SCAN", "program": "dft", "known_error": "On alloys and other crystals with few anions or none in our tests, it missed measured formation enthalpies by 0.05 eV per atom and volumes by 1.5% on average. Its competing phases and elements may have used any of our builds. Put on one zero, their energies agreed within 0.13 meV per atom in nine of ten, but about one magnetic run in fifty ended in another state."}, "notes": ["A learned potential took the relaxation's first steps, and DFT finished it. No distortion of lower symmetry was looked for, except any that an order of spins or orbitals brings, so the crystal may be unstable against one.", "The hull is built from a list of measured and predicted phases of these elements, in the same method. Most of those were relaxed by a learned potential and then loosely by DFT, which in a few left the potential's cell as it was.", "The states at the Fermi level are averaged over about 0.1 eV.", "A label such as Ga1 counts that element's sites, in the structure's order.", "The formation energy is relative to fcc Ca, α-Ga and diamond Ge.", "Our list of phases has no other structure of this formula, so none was compared."], "values": {"formation_energy_eV_per_atom": -0.388, "energy_above_hull_meV_per_atom": 103, "cohesive_energy_eV_per_atom": 3.3, "band_gap_eV": 0.0, "states_at_fermi_level_per_eV_per_atom": 0.22, "unenhanced_sommerfeld_coefficient_mJ_per_K2_per_mol_of_atoms": 0.52, "density_g_per_cm3": 4.93, "volume_Å3_per_atom": 21.22, "magnetic_order": "none", "dimensions_of_bonding": 3, "is_polar": false, "nearest_neighbours_Å": {"Ga–Ga": 2.48, "Ga–Ge": 2.55, "Ca–Ga": 3.07}, "neighbours": {"Ca": "9 Ga at 3.07 to 3.52 Å and 4 Ge (1 at 3.15, 1 at 3.47 and 2 at 3.51 Å) [1 more Ge at 3.90 Å]", "Ga1": "2 Ga at 2.48 and 2.65 Å, 3 Ge (1 at 2.55 and 2 at 2.71 Å) and 4 Ca (2 at 3.23 and 2 at 3.41 Å)", "Ga2": "2 Ga at 2.48 and 2.65 Å, 2 Ge at 2.59 Å and 5 Ca (3 at 3.07 and 2 at 3.52 Å)", "Ge": "5 Ga (1 at 2.55, 2 at 2.59 and 2 at 2.71 Å) and 4 Ca (1 at 3.15, 1 at 3.47 and 2 at 3.51 Å) [1 more Ca at 3.90 Å]"}, "shortest_distances_of_other_pairs_Å": {"Ge–Ge": 3.54}, "lowest_mixture_of_other_formulas": [{"formula": "CaGaGe", "space_group": "P6_3/mmc", "share_of_atoms": 0.429, "formation_energy_eV_per_atom": -0.619, "structure_is_from": "the Materials Project"}, {"formula": "CaGa4", "space_group": "I4/mmm", "share_of_atoms": 0.357, "formation_energy_eV_per_atom": -0.422, "structure_is_from": "the Materials Project"}, {"formula": "CaGa2Ge3", "space_group": "Cmc2_1", "share_of_atoms": 0.214, "formation_energy_eV_per_atom": -0.354, "structure_is_by_analogy": true}], "energy_above_that_mixture_meV_per_atom": 103}, "structure": {"cell": {"a": 7.235, "b": 4.315, "c": 10.873}, "sites": [["Ca", "4c", 0.1285, 0.25, 0.1378], ["Ga", "4c", 0.0393, 0.25, 0.6467], ["Ga", "4c", 0.1729, 0.25, 0.8567], ["Ge", "4c", 0.159, 0.25, 0.4265]], "relaxed_in": "r²SCAN", "before_relaxation": {"source": "a calculated one from the Alexandria database", "space_group": "Pnma", "cell": {"a": 7.289, "b": 4.346, "c": 11.039}, "sites": [["Ca", "4c", 0.1363, 0.25, 0.1387], ["Ga", "4c", 0.0348, 0.25, 0.6478], ["Ga", "4c", 0.1636, 0.25, 0.8599], ["Ge", "4c", 0.1633, 0.25, 0.4282]]}}, "notes_on_the_results": {"notes": ["No moments survive from a start with parallel spins.", "It has no gap, as the valence and conduction bands overlap, by at least 0.36 eV."]}, "run_times": {"relaxation_and_ground_state": ["The learned potential PET-MAD, first guess at the structure, which DFT may not use (16 atoms): 13 s on 4 vCPUs (AMD EPYC).", "r²SCAN single point, 2 runs (16 atoms): 23 s (96 k-points, light settings) and 41 s (36 k-points, spin-polarised) on 4 vCPUs (Intel Xeon).", "r²SCAN single point, 2 runs (16 atoms): 9 s (96 k-points, spin-polarised, light settings) and 13 s (270 k-points) on 16 vCPUs.", "r²SCAN relaxation, 2 runs (16 atoms, 5 steps): 16 s (120 k-points) and 25 s (270 k-points) on 16 vCPUs (Intel Xeon).", "r²SCAN single point with band energies, 4 runs (16 atoms, 144 k-points): from 13 s (bands at 65 k-points) to 37 s (bands at 398 k-points) on 16 vCPUs, summing to 84 s.", "Together these used 44 vCPU-minutes."]}}